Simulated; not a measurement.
{"formula": "Ag3AsSe3", "space_group": "R3c", "property": "piezoelectric response", "method": {"name": "r²SCAN, from the Berry phases and stresses of strained cells, the Born charges and the vibrations at Γ, at 0 K", "program": "dft", "known_error": "In our tests of r²SCAN on three crystals like wurtzite, d₃₃ was 2 to 20% from the measured one, and a soft crystal's coefficients, or those whose electrons' and atoms' parts largely cancel, can be much further off."}, "notes": ["The remaining notes are on the crystal's structure and ground state.", "A real form can lie above another if it is made at high pressure or temperature. DFT can also misrank two forms, as r²SCAN puts rutile above anatase, and hcp Co above bcc.", "r²SCAN puts Cu's and Ag's filled d levels too high, so such a compound's gap is typically 0.6 to 1.1 eV too narrow, and can close."], "caution": "The crystal's structure or ground state is in some doubt; see the notes after the results.", "structure": {"cell": {"a": 11.389, "c": 8.957}, "sites": [["Ag", "18b", 0.0306, 0.4071, 0], ["As", "6a", 0, 0, 0.1219], ["Se", "18b", 0.2132, 0.4517, 0.6569]], "relaxed_in": "r²SCAN", "starting_structure": "a measured one from the Crystallography Open Database"}, "values": {"largest_longitudinal_e_C_per_m2": null, "largest_longitudinal_d_pC_per_N": null, "largest_shear_d_pC_per_N": null, "size_of_hydrostatic_d_pC_per_N": null, "largest_longitudinal_g_mV_m_per_N": null, "largest_thickness_coupling_k2_percent": null, "largest_shear_thickness_coupling_k2_percent": null, "largest_clamped_film_e31f_C_per_m2": null, "largest_harvesting_figure_GPa": null, "e_C_per_m2": null, "d_pC_per_N": null}, "ground_state": {"method": "r²SCAN", "program": "dft", "energy_above_hull_meV_per_atom": 18, "magnetic_order": "none"}, "notes_on_the_results": {"notes": ["No reliable coefficients were found. The lowest vibration at Γ has a frequency of 12i cm⁻¹, which is within its error of zero, so the calculation can't tell whether the crystal would distort. That vibration's kinetic energy is 98% Ag.", "The remaining notes are on the crystal's structure and ground state.", "The crystal lies 18 meV per atom above another structure of this formula, in space group Pnma."]}, "run_times": {"this_property": ["r²SCAN DFPT Γ-point phonons, permittivity and Born charges with their ground state (14 atoms, 80 k-points, further k-points of its own for the field's response): 2.1 min on 16 vCPUs (AMD EPYC).", "r²SCAN DFPT Γ-point phonons with their ground state (14 atoms, 7×7×7 k-mesh): 3.7 min on 16 vCPUs (AMD EPYC).", "Together these used 92 vCPU-minutes."]}}